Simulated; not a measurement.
{"formula": "Ni14PtCu", "space_group": "Amm2", "property": "relaxed structure and formation energy", "method": {"name": "r²SCAN", "program": "dft", "known_error": "On magnetic metals in our tests, it missed measured formation enthalpies by 0.08 eV per atom and volumes by 2% on average. Its competing phases and elements may have used any of our builds. Put on one zero, their energies agreed within 0.13 meV per atom in nine of ten, but about one magnetic run in fifty ended in another state."}, "notes": ["A learned potential took the relaxation's first steps, and DFT finished it. No distortion of lower symmetry was looked for, except any that an order of spins or orbitals brings, so the crystal may be unstable against one.", "The values with spin–orbit coupling rest on a further run, with no atom moved and the spins started along c. All the others leave it out.", "The hull is built from a list of measured and predicted phases of these elements, in the same method. Most of those were relaxed by a learned potential and then loosely by DFT, which in a few left the potential's cell as it was.", "In our tests the cohesive energies of 22 transition metals missed by 0.4 eV per atom on average, and a compound carries its elements' errors in proportion.", "The states at the Fermi level are averaged over about 0.1 eV.", "A label such as Ni1 counts that element's sites, in the structure's order.", "The formation energy is relative to ferromagnetic fcc Ni, fcc Pt and fcc Cu.", "Our list of phases has no other structure of this formula, so none was compared.", "r²SCAN can give a metal moments that are too large, or that the real one lacks, and can choose the wrong order."], "values": {"formation_energy_eV_per_atom": 0.011, "energy_above_hull_meV_per_atom": 39, "cohesive_energy_eV_per_atom": 4.66, "band_gap_eV": 0.0, "states_at_fermi_level_per_eV_per_atom": 1.07, "unenhanced_sommerfeld_coefficient_mJ_per_K2_per_mol_of_atoms": 2.53, "density_g_per_cm3": 10.21, "volume_Å3_per_atom": 10.98, "magnetic_order": "ferromagnetic", "kind_of_order_is_decided_in_this_method": true, "net_moment_μB_per_formula_unit": 10.28, "formation_energy_with_spin_orbit_eV_per_atom": 0.011, "band_gap_with_spin_orbit_eV": 0.0, "states_at_fermi_level_with_spin_orbit_per_eV_per_atom": 1.1, "dimensions_of_bonding": 3, "is_polar": true, "nearest_neighbours_Å": {"Ni–Ni": 2.44, "Pt–Cu": 2.49}, "neighbours": {"Ni1, Ni2 and Ni5": "12 Ni at 2.44 to 2.50 Å [anticuboctahedron]", "Ni3": "11 Ni at 2.45 to 2.53 Å and 1 Pt at 2.54 Å [cuboctahedron]", "Ni4": "11 Ni at 2.47 to 2.52 Å and 1 Cu at 2.52 Å [cuboctahedron]", "Ni6": "8 Ni at 2.48 to 2.54 Å, 2 Cu at 2.49 and 2.50 Å and 2 Pt at 2.49 and 2.50 Å [anticuboctahedron]", "Ni7": "10 Ni at 2.44 to 2.54 Å, 1 Cu at 2.54 Å and 1 Pt at 2.55 Å [cuboctahedron]", "Pt": "2 Cu at 2.49 Å and 10 Ni at 2.49 to 2.55 Å [anticuboctahedron]", "Cu": "2 Pt at 2.49 Å and 10 Ni at 2.49 to 2.54 Å [anticuboctahedron]"}, "lowest_mixture_of_other_formulas": [{"formula": "Ni", "share_of_atoms": 0.75}, {"formula": "Ni3Pt", "space_group": "Pm-3m", "share_of_atoms": 0.167, "formation_energy_eV_per_atom": -0.09, "structure_is_from": "the Materials Project"}, {"formula": "PtCu3", "space_group": "Pm-3m", "share_of_atoms": 0.083, "formation_energy_eV_per_atom": -0.158, "structure_is_from": "the Materials Project"}], "energy_above_that_mixture_meV_per_atom": 39}, "structure": {"cell": {"a": 8.157, "b": 4.982, "c": 8.649}, "sites": [["Ni", "2a", 0, 0, 0], ["Ni", "2a", 0, 0, 0.4997], ["Ni", "4c", 0.2452, 0, 0.6633], ["Ni", "4c", 0.2471, 0, 0.1651], ["Ni", "4d", 0, 0.2505, 0.2487], ["Ni", "4e", 0.5, 0.2494, 0.582], ["Ni", "8f", 0.2433, 0.2473, 0.4167], ["Pt", "2b", 0.5, 0, 0.8317], ["Cu", "2b", 0.5, 0, 0.3322]], "relaxed_in": "r²SCAN", "before_relaxation": {"source": "a calculated one from the Alexandria database", "space_group": "Amm2", "cell": {"a": 8.229, "b": 5.037, "c": 8.745}, "sites": [["Ni", "2a", 0, 0, 0], ["Ni", "2a", 0, 0, 0.4995], ["Ni", "4c", 0.2452, 0, 0.6637], ["Ni", "4c", 0.2471, 0, 0.165], ["Ni", "4d", 0, 0.2497, 0.2491], ["Ni", "4e", 0.5, 0.2492, 0.582], ["Ni", "8f", 0.2435, 0.2482, 0.417], ["Pt", "2b", 0.5, 0, 0.8321], ["Cu", "2b", 0.5, 0, 0.3324]]}}, "run_times": {"relaxation_and_ground_state": ["The learned potential PET-OMat, first guess at the structure, which DFT may not use (16 atoms): 7 s on 4 vCPUs (AMD EPYC).", "r²SCAN single point, 2 runs (16 atoms): 27 s (180 k-points, light settings) and 60 s (48 k-points, spin-polarised) on 4 vCPUs (Intel Xeon).", "r²SCAN single point, 12 runs (16 atoms): from 17 s (180 k-points, spin-polarised, light settings) to 2.6 min (1,296 k-points, spin-polarised) on 16 vCPUs, summing to 8.7 min.", "r²SCAN relaxation, 3 runs (16 atoms): from 27 s (256 k-points, 5 steps) to 3.1 min (1,296 k-points, spin-polarised, 4 steps) on 16 vCPUs (Intel Xeon), summing to 4.5 min.", "r²SCAN single point, 2 runs (16 atoms, 180 k-points, spin-polarised, light settings): 6.4 to 6.6 min each on 16 vCPUs (Intel Xeon).", "r²SCAN single point with band energies (16 atoms, 1,296 k-points, bands at 223 k-points, spin-polarised): 3.3 min on 16 vCPUs (Intel Xeon).", "r²SCAN single point with density of states (16 atoms, 108 k-points, 864-point k-mesh for the density of states, spin-polarised): 69 s on 16 vCPUs (Intel Xeon).", "r²SCAN+SOC single point with density of states (16 atoms, 108 k-points, 864-point k-mesh for the density of states): 3.5 min on 16 vCPUs (Intel Xeon).", "Together these used 9.2 vCPU-hours."]}}